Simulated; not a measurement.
{"formula": "WMoSe4", "space_group": "Cmm2", "property": "phonon spectrum", "method": {"name": "harmonic phonons by finite displacements in r²SCAN+rVV10", "program": "Our DFT code for the forces and phonopy 4.13 for the interpolation, with our own scripts for the force constants and sums", "known_error": "In our tests of r²SCAN, 11 of 136 crystals with a measured structure had an imaginary mode, and in 7 crystals whose lowest mode was at 20i to 73i cm⁻¹, VASP's lay within 9 cm⁻¹ of it."}, "notes": ["The force constants are from frozen waves at 12 distinct wavevectors, on a superlattice that is at least 11 Å across.", "The LO–TO splitting is from Born charges and ε∞ found by perturbation theory in our DFT code with r²SCAN.", "The optical frequencies at Γ are without the shift of the longitudinal modes.", "The zone's boundary is listed only where a wave doubles the cell.", "The dispersion's lines are in the reciprocal axes of the conventional cell, and run from Γ up to the wave that doubles the primitive cell. A point with * is interpolated, which is least sure for the lowest branches, and can make a real mode imaginary. At ζ = 0 the longitudinal modes have their shift for that direction.", "A negative frequency is an imaginary one.", "Wavevectors q are in the reciprocal axes of the conventional cell. After ≡ comes the shortest equivalent one.", "The values leave out spin–orbit coupling."], "caution": "Some of these results are doubtful; see the notes after them.", "values": {"has_imaginary_modes": true, "most_imaginary_frequency_cm-1": -16, "most_imaginary_at": "q = (1, 0, 0) ≡ (0, 1, 0)", "highest_frequency_cm-1": 344, "optical_frequencies_at_gamma_cm-1": [104, 126, 148, 171, 174, 192, 206, 227, 242, 251, 258, 268, 287, 293, 341], "highest_longitudinal_frequency_at_gamma_cm-1": 343, "frequencies_at_zone_boundary_cm-1": {"q = (1, 0, 0) ≡ (0, 1, 0)": [-16, 28, 37, 108, 133, 143, 171, 171, 189, 213, 225, 243, 248, 256, 268, 288, 291, 344], "q = (0, 0, 1/2)": [58, 65, 73, 84, 112, 135, 182, 186, 200, 206, 219, 232, 243, 266, 277, 289, 298, 330], "q = (1, 0, 1/2) ≡ (0, 1, 1/2)": [68, 77, 77, 90, 109, 132, 178, 183, 204, 209, 216, 228, 244, 263, 279, 289, 296, 331], "q = (1/2, 1/2, 1/2)": [99, 105, 120, 140, 141, 156, 188, 189, 208, 211, 225, 231, 245, 255, 257, 289, 293, 302], "q = (1/2, 1/2, 0)": [112, 116, 117, 127, 141, 147, 197, 203, 209, 211, 214, 221, 250, 251, 258, 289, 291, 301]}, "dispersion_cm-1": {"(ζ, 0, 0)": {"ζ = 0": [0, 0, 0, 104, 126, 148, 171, 174, 192, 206, 227, 242, 251, 258, 268, 289, 293, 341], "ζ = 1/4*": [60, 74, 104, 122, 134, 150, 179, 197, 199, 211, 213, 226, 253, 258, 259, 287, 296, 323], "ζ = 1/2*": [112, 115, 117, 127, 141, 147, 198, 203, 208, 213, 214, 221, 250, 251, 258, 289, 291, 301], "ζ = 3/4*": [53, 73, 102, 118, 132, 152, 180, 201, 206, 210, 214, 228, 252, 256, 258, 285, 296, 323], "ζ = 1": [-16, 28, 37, 108, 133, 143, 171, 171, 189, 213, 225, 243, 248, 256, 268, 288, 291, 344]}, "(0, ζ, 0)": {"ζ = 0": [0, 0, 0, 104, 126, 148, 171, 174, 192, 206, 227, 242, 251, 258, 268, 287, 293, 343], "ζ = 1/4*": [-6, 11, 14, 105, 127, 147, 171, 174, 191, 207, 226, 242, 251, 257, 268, 287, 293, 343], "ζ = 1/2*": [-11, 20, 26, 106, 129, 145, 171, 172, 190, 209, 226, 242, 249, 257, 268, 287, 292, 343], "ζ = 3/4*": [-14, 26, 34, 108, 132, 144, 171, 171, 189, 212, 225, 243, 248, 256, 268, 288, 291, 343], "ζ = 1": [-16, 28, 37, 108, 133, 143, 171, 171, 189, 213, 225, 243, 248, 256, 268, 288, 291, 344]}, "(0, 0, ζ)": {"ζ = 0": [0, 0, 0, 104, 126, 148, 171, 174, 192, 206, 227, 242, 251, 259, 268, 287, 295, 341], "ζ = 1/24*": [-1, 8, 12, 104, 125, 148, 171, 174, 192, 206, 226, 242, 251, 259, 268, 287, 295, 341], "ζ = 1/8*": [4, 23, 36, 103, 120, 148, 174, 175, 191, 208, 225, 242, 248, 261, 269, 287, 295, 340], "ζ = 1/4*": [18, 44, 69, 99, 104, 147, 177, 183, 190, 210, 222, 241, 242, 264, 271, 288, 296, 336], "ζ = 3/8*": [38, 62, 84, 92, 97, 142, 180, 188, 193, 209, 219, 235, 243, 265, 275, 289, 297, 332], "ζ = 1/2": [58, 65, 73, 84, 112, 135, 182, 186, 200, 206, 219, 232, 243, 266, 277, 289, 298, 330]}}, "density_of_states": {"bin_width_cm-1": 20, "percent_of_modes": [0, 1, 2, 3, 5, 9, 8, 5, 2, 9, 15, 6, 13, 4, 11, 3, 2, 0], "percent_imaginary": "<0.1"}, "mean_frequency_cm-1": null, "zero_point_energy_meV_per_atom": null, "vibrational_entropy_J_per_K_mol_atoms": null, "isochoric_heat_capacity_J_per_K_mol_atoms": null}, "structure": {"cell": {"a": 3.311, "b": 13.329, "c": 5.713}, "sites": [["W", "2a", 0, 0, 0], ["Mo", "2b", 0, 0.5, 0.4978], ["Se", "4e", 0, 0.1247, 0.3323], ["Se", "4e", 0, 0.3756, 0.8327]], "relaxed_in": "r²SCAN+rVV10", "starting_structure": "a calculated one from the Open Quantum Materials Database"}, "ground_state": {"method": "r²SCAN+rVV10", "program": "our DFT code", "energy_above_hull_meV_per_atom": 6, "magnetic_order": "none"}, "notes_on_the_results": {"notes": ["There are imaginary modes at 1 of the 12 wavevectors that were calculated. The lowest calculated mode is 16i cm⁻¹ at the zone-boundary point q = (1, 0, 0) ≡ (0, 1, 0). It has 53% of its kinetic energy on Se, 31% on W and 16% on Mo, and moves the atoms mostly along c. So the crystal would probably distort at 0 K, unless zero-point motion prevents it. Heat can make such a structure stable, which harmonic phonons can't show.", "The sums over the modes don't count as values, since they need every mode to be real. With every imaginary mode taken as a real one of the same size, the sums over the zone give a mean frequency of 197 cm⁻¹, a zero-point energy of 36.7 meV per atom, and at 298 K an entropy of 29.7 and a heat capacity of 22.9 J/(K·mol of atoms). The lowest gap in the spectrum runs from 159 to 171 cm⁻¹.", "The remaining notes are on the crystal's structure and ground state.", "Another structure of this formula, one from the Materials Project in space group P-6m2, lies 5 meV per atom below the crystal.", "At its size, the gap in r²SCAN+rVV10 is typically 20 to 40% too narrow, by our tests, and can be under half the real one."]}, "run_times": {"this_property": ["Our DFT code, r²SCAN+rVV10 single point, 13 runs (6 atoms, 192 k-points): 14 to 30 s each on 4 vCPUs (AMD EPYC), summing to 5.4 min.", "Our DFT code, r²SCAN+rVV10 single point, 81 runs: from 10 s (12 atoms, 96 k-points) to 64 s (36 atoms, 32 k-points) on 16 vCPUs, summing to 42 min.", "Our DFT code, r²SCAN DFPT permittivity and Born charges with their ground state (6 atoms, 144 k-points, further k-points of its own for the field's response): 24 s on 16 vCPUs (AMD EPYC).", "phonopy, phonon spectrum and thermal properties from given force constants (6 atoms): 2 s on 4 vCPUs (AMD EPYC).", "phonopy, phonon density of states from given force constants (6 atoms): 2 s on 4 vCPUs (AMD EPYC).", "phonopy, phonon dispersion from given force constants (6 atoms): 2 s on 4 vCPUs (AMD EPYC).", "Together these used 12 vCPU-hours."]}}